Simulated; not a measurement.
{"formula": "Y2Fe3Ru", "space_group": "P6_3/mmc", "property": "Bader charges", "method": {"name": "r²SCAN, with Bader's analysis of the density", "program": "our DFT code", "known_error": "In our tests on over 100 crystals, our DFT code's and VASP's mean charges of an element differed by 0.01 e in the median, and by about 0.3 e at most, in perchlorates, where our DFT code's match a calculation with all the electrons."}, "notes": ["A Bader charge is not an oxidation state: in a salt it's usually smaller, and in an alloy it also counts how the atoms share the space.", "Our own script averages the atoms' charges, and gives any maximum of the density on a bond between two like atoms of a non-metal or metalloid to those atoms.", "Electrons between the atoms, as in an electride, count as an atom's unless the density has a maximum there.", "The remaining notes are on the crystal's structure and ground state.", "r²SCAN puts the magnetic metals Cr, Fe and Co too low in energy beside many of their compounds, so one that has been made can seem unstable, most of all where that element is among its competing phases.", "r²SCAN can give a metal moments that are too large, or that the real one lacks, and can choose the wrong order."], "structure": {"cell": {"a": 5.205, "c": 8.761}, "sites": [["Y", "4f", "1/3", "2/3", 0.0635], ["Fe", "6h", 0.8347, 0.6694, 0.25], ["Ru", "2a", 0, 0, 0]], "relaxed_in": "r²SCAN", "starting_structure": "a calculated one from the Alexandria database"}, "values": {"mean_charges_e": {"Y": 1.46, "Fe": -0.48, "Ru": -1.48}, "mean_basin_volumes_Å3": {"Y": 15.1, "Fe": 16.6, "Ru": 22.7}}, "ground_state": {"method": "r²SCAN", "program": "our DFT code", "energy_above_hull_meV_per_atom": 77, "magnetic_order": "ferromagnetic"}, "run_times": {"this_property": ["Our DFT code, r²SCAN single point with Bader charges (12 atoms, 600 k-points, spin-polarised): 33 s on 16 vCPUs (AMD EPYC)."]}}